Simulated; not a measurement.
{"formula": "Mg2Ag3Ga", "space_group": "P2/m", "property": "Bader charges", "method": {"name": "r²SCAN, with Bader's analysis of the density", "program": "our DFT code", "known_error": "In our tests on over 100 crystals, our DFT code's and VASP's mean charges of an element differed by 0.01 e in the median, and by about 0.3 e at most, in perchlorates, where our DFT code's match a calculation with all the electrons."}, "notes": ["Sites are numbered by element in the order of the structure's list, and are given only where an element's atoms differ by 0.05 e or more.", "A Bader charge is not an oxidation state: in a salt it's usually smaller, and in an alloy it also counts how the atoms share the space.", "Our own script averages the atoms' charges, and gives any maximum of the density on a bond between two like atoms of a non-metal or metalloid to those atoms.", "Electrons between the atoms, as in an electride, count as an atom's unless the density has a maximum there."], "structure": {"cell": {"a": 4.606, "b": 6.553, "c": 7.313, "beta": 108.1}, "sites": [["Mg", "1a", 0, 0, 0], ["Mg", "1b", 0, 0.5, 0], ["Mg", "2m", 0.3329, 0, 0.6671], ["Ag", "2j", 0.5, 0.2457, 0], ["Ag", "4o", 0.173, 0.2646, 0.3446], ["Ga", "2n", 0.343, 0.5, 0.6873]], "relaxed_in": "r²SCAN", "starting_structure": "a calculated one from the Alexandria database"}, "values": {"mean_charges_e": {"Mg": 1.57, "Ag": -1.06, "Ga": 0.04}, "charges_of_unlike_sites_e": {"Ag1": -1.24, "Ag2": -0.97}, "mean_basin_volumes_Å3": {"Mg": 6.2, "Ag": 25.2, "Ga": 16.9}}, "ground_state": {"method": "r²SCAN", "program": "our DFT code", "energy_above_hull_meV_per_atom": 23, "magnetic_order": "none"}, "notes_on_the_results": {"notes": ["The remaining notes are on the crystal's structure and ground state.", "The crystal's structure is within 0.1 Å of space group Cmmm."]}, "run_times": {"this_property": ["Our DFT code, r²SCAN single point with Bader charges (12 atoms, 440 k-points): 20 s on 16 vCPUs (AMD EPYC)."]}}